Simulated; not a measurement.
{"formula": "Zr3Ni2IrZn3", "space_group": "P-62m", "property": "Bader charges", "method": {"name": "r²SCAN, with Bader's analysis of the density", "program": "our DFT code", "known_error": "In our tests on over 100 crystals, our DFT code's and VASP's mean charges of an element differed by 0.01 e in the median, and by about 0.3 e at most, in perchlorates, where our DFT code's match a calculation with all the electrons."}, "notes": ["A Bader charge is not an oxidation state: in a salt it's usually smaller, and in an alloy it also counts how the atoms share the space.", "Our own script averages the atoms' charges, and gives any maximum of the density on a bond between two like atoms of a non-metal or metalloid to those atoms.", "Electrons between the atoms, as in an electride, count as an atom's unless the density has a maximum there.", "The values leave out spin–orbit coupling."], "values": {"mean_charges_e": {"Zr": 1.55, "Ni": -1.3, "Ir": -1.37, "Zn": -0.23}, "mean_basin_volumes_Å3": {"Zr": 14.1, "Ni": 17.6, "Ir": 21.6, "Zn": 14.6}}, "structure": {"cell": {"a": 7.073, "c": 3.299}, "sites": [["Zr", "3f", 0.3937, 0, 0], ["Ni", "2d", "1/3", "2/3", 0.5], ["Ir", "1a", 0, 0, 0], ["Zn", "3g", 0.7176, 0, 0.5]], "relaxed_in": "r²SCAN", "starting_structure": "a calculated one from the Open Quantum Materials Database"}, "ground_state": {"method": "r²SCAN", "program": "our DFT code", "energy_above_hull_meV_per_atom": 73, "magnetic_order": "none"}, "run_times": {"this_property": ["Our DFT code, r²SCAN single point with Bader charges (9 atoms, 735 k-points): 92 s on 4 vCPUs (Intel Xeon)."]}}